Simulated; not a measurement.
{"material": "Ba₀.₅Sr₀.₅Ti₀.₅Ge₀.₅O₃/K₀.₅Ag₀.₅TaO₃ on SrTiO₃(001)", "family": "junctions of perovskite oxides", "design": {"substrate": "SrTiO3", "face": "001", "first": "Ba0.5Sr0.5Ti0.5Ge0.5O3", "second": "K0.5Ag0.5TaO3"}, "junction": "Ba₀.₅Sr₀.₅Ti₀.₅Ge₀.₅O₃/K₀.₅Ag₀.₅TaO₃ on SrTiO₃(001)", "structure": "perovskite", "substrate": "SrTiO₃", "face": "(001)", "method": {"program": "dft", "version": "0.2.0 for most permittivities and relaxations of superlattices", "settings": "PAW at 520 eV. Each layer is relaxed in r²SCAN as a strained bulk crystal. Its band edges are those of a dielectric-dependent hybrid, which is PBE0 with its share of exact exchange set once to the inverse of the layer's electronic permittivity in r²SCAN. r²SCAN adds the shifts from a finer k-mesh and from spin–orbit coupling. The potentials at the atoms of an r²SCAN superlattice line up the two layers, whose middles are held while the interfaces relax, and the barriers are the mean of its two interfaces'."}, "check_against_measurements": {"summary": "The barrier for holes was compared with five measured junctions (Schafranek et al., 2011; Treske et al., 2015; Baniecki et al., 2017; Kim et al., 2019; Hoffmann et al., 2026), which are too few for a verdict. Two of the five are photoemission values that their authors think 0.3 and 0.4 eV too small, and two more junctions were left out since laboratories disagree. Its mean error was 0.58 eV in a value, more than the measured values' mean size of 0.34 eV, and 0.43 eV in a change between two junctions, which beats predicting no change (0.73 eV) only through one of the five. Two barriers calculated as 1.1 eV were measured as 0.16 and 0.30 eV, and one calculated as −0.54 eV as 0.15 eV. HSE06, which hadn't been chosen beforehand, did better on the same five, with 0.37 eV in a value and 0.16 eV in a change. The barrier for electrons did worse than predicting no change, with a mean error of 1.2 eV on six junctions, whose values were derived from valence offsets and gaps, or from tunnelling fits that their authors call underestimates (Kim et al., 2017 and 2019; Cho et al., 2021). Alloys and the gaps are unchecked.", "properties": {"barrier for holes": {"bar": "missed, with too few cases, an error in a change of 0.43 eV, against a bar of 0.35 and 0.73 for predicting no change, and an error in a value of 0.58 eV, against a bar of 0.17", "least_change_taken_as_resolved": "0.75 eV"}}, "failed": {"barrier for electrons": "an error in a change of 0.83 eV, against a bar of 0.13 and 0.27 for predicting no change"}}, "warnings": "An alloy is one small ordered cell, the interfaces are undoped, and the atoms don't vibrate. Whether a layer could be grown, or would relax its strain, separate or take another structure, is untested. Each bulk layer keeps a centre of inversion, so a ferroelectric is calculated unpolarised. The superlattice's free planes can polarise. In five junctions with a titanate, barring their moves in the plane changed the r²SCAN line-up by up to 0.05 eV. Relaxed in the DFT code's r²SCAN, eleven alloys' lattice constants lay from 0.1% below to 0.8% above the interpolated ones, so an alloy's strains can be out by that much. Two B cations in equal amounts are in rock-salt order, whose gap may be far from a random alloy's. The layers share an AO plane at one interface and a BO₂ plane at the other, and the barriers are the mean of the two. Those planes leave no charge even where the cations' valences differ, so any electron gas is left out.", "definitions": "The barrier for electrons is the second layer's conduction edge less the first's, and that for holes is the first's valence edge less the second's. Of the four methods, the last is the result, and the only one that the check against measurements speaks of. The substrate only sets the lattice in the plane. Strain is positive under tension, against a lattice that in an alloy is interpolated linearly between calculated ones.", "barriers_from_the_first_layer_into_the_second_eV": {"r²SCAN": {"electrons": -0.644, "holes": 0.002}, "HSE06": {"electrons": -0.804, "holes": 0.037}, "dielectric-dependent hybrid": {"electrons": -0.814, "holes": -0.064}, "that hybrid with spin–orbit coupling": {"electrons": -0.936, "holes": -0.096}}, "calculated_alignment": "between straddling and staggered, as one barrier is under 0.1 eV", "layers": [{"material": "Ba₀.₅Sr₀.₅Ti₀.₅Ge₀.₅O₃", "is_an_ordered_model_of_an_alloy": true, "strains_along_the_cell_vectors_in_the_plane_percent": [0.02, 0.02], "principal_strains_in_the_plane_percent": [0.02, 0.02], "strain_along_the_growth_percent": -0.26, "mean_bonds_A": {"Ti–O": 1.98, "Ge–O": 1.923}, "mean_B_O_B_angles_degrees": {"in the plane": 177.9, "across the plane": 180.0}, "electronic_permittivity_r2scan": 4.96, "share_of_exact_exchange": 0.201, "orbitals_of_the_edges_r2scan": {"valence": {"O 2p": 1.0}, "conduction": {"O 2s": 0.012, "O 2p": 0.146, "Ti 3d": 0.822, "Ge 4s": 0.02}}, "gap_eV": {"r²SCAN": 3.059, "HSE06": 4.252, "dielectric-dependent hybrid": 4.536, "that hybrid with spin–orbit coupling": 4.529}, "structure_before_relaxing_A": {"symbols": ["O", "O", "O", "O", "O", "O", "O", "O", "O", "O", "O", "O", "Ti", "Ge", "Ge", "Ti", "Ba", "Sr", "Ba", "Sr"], "cell": [[5.524, 0.0, 0.0], [0.0, 5.524, 0.0], [0.0, 0.0, 7.809152]], "positions": [[1.2429, 1.5191, -0.195246], [4.0049, 1.2429, 0.195246], [1.5191, 4.2811, -0.195246], [4.2811, 4.0049, 0.195246], [0.276175, 0.0, 1.952288], [2.485825, 2.762, 1.952288], [1.2429, 1.5191, 4.099822], [4.0049, 1.2429, 3.70933], [1.5191, 4.2811, 4.099822], [4.2811, 4.0049, 3.70933], [-0.276175, 0.0, 5.856864], [3.038175, 2.762, 5.856864], [0.0, 0.0, 0.0], [2.762, 2.762, 0.0], [0.0, 0.0, 3.904576], [2.762, 2.762, 3.904576], [2.762, 0.0, 1.952288], [0.0, 2.762, 1.952288], [2.762, 0.0, 5.856864], [0.0, 2.762, 5.856864]]}, "structure_after_relaxing_A": {"symbols": ["O", "O", "O", "O", "O", "O", "O", "O", "O", "O", "O", "O", "Ti", "Ge", "Ge", "Ti", "Ba", "Sr", "Ba", "Sr"], "cell": [[5.524, 0.0, 0.0], [0.0, 5.524, 0.0], [-7.6e-05, -5.2e-05, 7.789306]], "positions": [[1.37567, 1.426635, 7.789299], [4.14816, 1.426577, -1.8e-05], [1.375764, 4.097371, 7.789325], [4.148254, 4.097313, 7e-06], [-4.2e-05, 3.5e-05, 1.976374], [2.76202, 2.762019, 1.918297], [1.335281, 1.386194, 3.894669], [4.188576, 1.386173, 3.894679], [1.335348, 4.137774, 3.894627], [4.188643, 4.137753, 3.894637], [5.523966, -8.8e-05, 5.812932], [2.761904, 2.761928, 5.871009], [-0.0, -0.0, 0.0], [2.762, 2.762, 0.0], [-3.8e-05, -2.6e-05, 3.894653], [2.761962, 2.761974, 3.894653], [2.761982, 4.9e-05, 1.94733], [7.3e-05, 2.762129, 1.947292], [2.761942, -0.000101, 5.841976], [-0.00015, 2.761819, 5.842014]]}}, {"material": "K₀.₅Ag₀.₅TaO₃", "is_an_ordered_model_of_an_alloy": true, "strains_along_the_cell_vectors_in_the_plane_percent": [-1.32, -1.32], "principal_strains_in_the_plane_percent": [-1.32, -1.32], "strain_along_the_growth_percent": 0.89, "mean_bonds_A": {"Ta–O": 1.978}, "mean_B_O_B_angles_degrees": {"in the plane": 167.6, "across the plane": 170.4}, "electronic_permittivity_r2scan": 5.35, "share_of_exact_exchange": 0.187, "orbitals_of_the_edges_r2scan": {"valence": {"O 2p": 0.479, "Ag 4d": 0.52}, "conduction": {"O 2p": 0.009, "Ta 5d": 0.967, "Ag 4d": 0.023}}, "gap_eV": {"r²SCAN": 2.417, "HSE06": 3.485, "dielectric-dependent hybrid": 3.659, "that hybrid with spin–orbit coupling": 3.496}, "structure_before_relaxing_A": {"symbols": ["O", "O", "O", "O", "O", "O", "O", "O", "O", "O", "O", "O", "Ta", "Ta", "Ta", "Ta", "K", "Ag", "K", "Ag"], "cell": [[5.524, 0.0, 0.0], [0.0, 5.524, 0.0], [0.0, 0.0, 7.980465]], "positions": [[1.2429, 1.5191, -0.199506], [4.0049, 1.2429, 0.199506], [1.5191, 4.2811, -0.199506], [4.2811, 4.0049, 0.199506], [0.276208, 0.0, 1.995116], [2.485792, 2.762, 1.995116], [1.2429, 1.5191, 4.189738], [4.0049, 1.2429, 3.790727], [1.5191, 4.2811, 4.189738], [4.2811, 4.0049, 3.790727], [-0.276208, 0.0, 5.985349], [3.038208, 2.762, 5.985349], [0.0, 0.0, 0.0], [2.762, 2.762, 0.0], [0.0, 0.0, 3.990232], [2.762, 2.762, 3.990232], [2.762, 0.0, 1.995116], [0.0, 2.762, 1.995116], [2.762, 0.0, 5.985349], [0.0, 2.762, 5.985349]]}, "structure_after_relaxing_A": {"symbols": ["O", "O", "O", "O", "O", "O", "O", "O", "O", "O", "O", "O", "Ta", "Ta", "Ta", "Ta", "K", "Ag", "K", "Ag"], "cell": [[5.524, 0.0, 0.0], [0.0, 5.524, 0.0], [0.0, 0.0, 7.987172]], "positions": [[1.25953, 1.502472, 7.810759], [4.018122, 1.256121, 0.000107], [1.505878, 4.267879, 7.987065], [4.26447, 4.021528, 0.176414], [0.088741, 0.142979, 1.996793], [2.618862, 2.673316, 1.996793], [1.25953, 1.502472, 4.17], [4.018122, 1.256121, 3.993479], [1.505878, 4.267879, 3.993693], [4.26447, 4.021528, 3.817173], [5.435259, -0.142979, 5.990379], [2.905138, 2.850684, 5.990379], [0.0, 0.0, -0.0], [2.762, 2.762, -0.0], [0.0, 0.0, 3.993586], [2.762, 2.762, 3.993586], [2.783319, -0.021387, 1.996793], [0.015, 2.747021, 1.996793], [2.740681, 0.021387, 5.990379], [-0.015, 2.776979, 5.990379]]}}], "superlattice": {"thicknesses_A": {"Ba₀.₅Sr₀.₅Ti₀.₅Ge₀.₅O₃": 21.4, "K₀.₅Ag₀.₅TaO₃": 26.0}, "atoms_held": [1, 3, 6, 8, 11, 14, 17, 20, 23, 26, 29, 31, 34, 36, 39, 42, 45, 48, 51, 53, 56, 59, 63, 66, 70, 73, 76, 79, 82, 85, 89, 92, 95, 98, 102, 105, 108, 111, 115, 118], "structure_before_relaxing_A": {"symbols": ["O", "O", "O", "O", "O", "O", "O", "O", "O", "O", "O", "O", "O", "O", "O", "O", "O", "O", "O", "O", "O", "O", "O", "O", "O", "O", "O", "O", "O", "O", "O", "O", "O", "Ti", "Ti", "Ti", "Ge", "Ge", "Ge", "Ge", "Ge", "Ti", "Ti", "Ti", "Ba", "Ba", "Ba", "Sr", "Sr", "Sr", "Ba", "Ba", "Sr", "Sr", "Sr", "O", "O", "O", "O", "O", "O", "O", "O", "O", "O", "O", "O", "O", "O", "O", "O", "O", "O", "O", "O", "O", "O", "O", "O", "O", "O", "O", "O", "O", "O", "O", "O", "O", "O", "O", "O", "O", "O", "O", "Ta", "Ta", "Ta", "Ta", "Ta", "Ta", "Ta", "Ta", "Ta", "Ta", "Ta", "Ta", "Ta", "K", "K", "K", "Ag", "Ag", "Ag", "K", "K", "K", "K", "Ag", "Ag", "Ag"], "cell": [[5.524, 0.0, 0.0], [0.0, 5.524, 0.0], [-0.000209, -0.000143, 47.3789]], "positions": [[1.375537, 1.426544, 47.378893], [1.37567, 1.426635, 7.789299], [1.375594, 1.426583, 15.578605], [4.148084, 1.426525, 7.789288], [4.148008, 1.426473, 15.578594], [1.37584, 4.097423, 1.9e-05], [1.375764, 4.097371, 7.789325], [1.375688, 4.097319, 15.578631], [4.148178, 4.097261, 7.789313], [4.148102, 4.097209, 15.578619], [5.523958, 3.5e-05, 1.976374], [5.523882, -1.7e-05, 9.76568], [5.523806, 5.523931, 17.554986], [2.76202, 2.762019, 1.918297], [2.761944, 2.761967, 9.707603], [2.761868, 2.761915, 17.496909], [1.335281, 1.386194, 3.894669], [1.335205, 1.386142, 11.683975], [1.335129, 1.38609, 19.473281], [4.188576, 1.386173, 3.894679], [4.1885, 1.386121, 11.683985], [4.188424, 1.386069, 19.473291], [1.335348, 4.137774, 3.894627], [1.335272, 4.137722, 11.683933], [1.335196, 4.13767, 19.473239], [4.188643, 4.137753, 3.894637], [4.188567, 4.137701, 11.683943], [4.188491, 4.137649, 19.473249], [5.523966, 5.523912, 5.812932], [5.52389, 5.52386, 13.602238], [2.761904, 2.761928, 5.871009], [2.761828, 2.761876, 13.660315], [2.761752, 2.761824, 21.449621], [0.0, 0.0, -0.0], [5.523924, 5.523948, 7.789306], [5.523848, 5.523896, 15.578612], [2.761924, 2.761948, 7.789306], [2.761848, 2.761896, 15.578612], [5.523962, 5.523974, 3.894653], [5.523886, 5.523922, 11.683959], [5.52381, 5.52387, 19.473265], [2.761962, 2.761974, 3.894653], [2.761886, 2.761922, 11.683959], [2.76181, 2.76187, 19.473265], [2.761982, 4.9e-05, 1.94733], [2.761906, -3e-06, 9.736636], [2.76183, 5.523945, 17.525942], [7.3e-05, 2.762129, 1.947292], [-3e-06, 2.762077, 9.736598], [5.523921, 2.762025, 17.525904], [2.761942, 5.523899, 5.841976], [2.761866, 5.523847, 13.631282], [5.52385, 2.761819, 5.842014], [5.523774, 2.761767, 13.63132], [5.523698, 2.761715, 21.420626], [1.259321, 1.502329, 23.240971], [1.259321, 1.502329, 31.228143], [1.259321, 1.502329, 39.215315], [4.017913, 1.255978, 23.417491], [4.017913, 1.255978, 31.404663], [4.017913, 1.255978, 39.391835], [4.018122, 1.256121, 0.000107], [1.505669, 4.267736, 23.417277], [1.505669, 4.267736, 31.404449], [1.505669, 4.267736, 39.391621], [4.264261, 4.021385, 23.593798], [4.264261, 4.021385, 31.58097], [4.264261, 4.021385, 39.568142], [4.26447, 4.021528, 0.176414], [0.088532, 0.142836, 25.414177], [0.088532, 0.142836, 33.401349], [0.088532, 0.142836, 41.388521], [2.618653, 2.673173, 25.414177], [2.618653, 2.673173, 33.401349], [2.618653, 2.673173, 41.388521], [1.259321, 1.502329, 27.587384], [1.259321, 1.502329, 35.574556], [1.259321, 1.502329, 43.561728], [4.017913, 1.255978, 27.410863], [4.017913, 1.255978, 35.398035], [4.017913, 1.255978, 43.385207], [1.505669, 4.267736, 27.411077], [1.505669, 4.267736, 35.398249], [1.505669, 4.267736, 43.385421], [4.264261, 4.021385, 27.234557], [4.264261, 4.021385, 35.221729], [4.264261, 4.021385, 43.208901], [5.43505, 5.380878, 21.420591], [5.43505, 5.380878, 29.407763], [5.43505, 5.380878, 37.394935], [5.43505, 5.380878, 45.382107], [2.904929, 2.850541, 29.407763], [2.904929, 2.850541, 37.394935], [2.904929, 2.850541, 45.382107], [5.523791, 5.523857, 23.417384], [5.523791, 5.523857, 31.404556], [5.523791, 5.523857, 39.391728], [2.761791, 2.761857, 23.417384], [2.761791, 2.761857, 31.404556], [2.761791, 2.761857, 39.391728], [2.762, 2.762, -0.0], [5.523791, 5.523857, 27.41097], [5.523791, 5.523857, 35.398142], [5.523791, 5.523857, 43.385314], [2.761791, 2.761857, 27.41097], [2.761791, 2.761857, 35.398142], [2.761791, 2.761857, 43.385314], [2.78311, 5.50247, 25.414177], [2.78311, 5.50247, 33.401349], [2.78311, 5.50247, 41.388521], [0.014791, 2.746878, 25.414177], [0.014791, 2.746878, 33.401349], [0.014791, 2.746878, 41.388521], [2.740472, 0.021244, 21.420591], [2.740472, 0.021244, 29.407763], [2.740472, 0.021244, 37.394935], [2.740472, 0.021244, 45.382107], [5.508791, 2.776836, 29.407763], [5.508791, 2.776836, 37.394935], [5.508791, 2.776836, 45.382107]]}, "structure_after_relaxing_A": {"symbols": ["O", "O", "O", "O", "O", "O", "O", "O", "O", "O", "O", "O", "O", "O", "O", "O", "O", "O", "O", "O", "O", "O", "O", "O", "O", "O", "O", "O", "O", "O", "O", "O", "O", "Ti", "Ti", "Ti", "Ge", "Ge", "Ge", "Ge", "Ge", "Ti", "Ti", "Ti", "Ba", "Ba", "Ba", "Sr", "Sr", "Sr", "Ba", "Ba", "Sr", "Sr", "Sr", "O", "O", "O", "O", "O", "O", "O", "O", "O", "O", "O", "O", "O", "O", "O", "O", "O", "O", "O", "O", "O", "O", "O", "O", "O", "O", "O", "O", "O", "O", "O", "O", "O", "O", "O", "O", "O", "O", "O", "Ta", "Ta", "Ta", "Ta", "Ta", "Ta", "Ta", "Ta", "Ta", "Ta", "Ta", "Ta", "Ta", "K", "K", "K", "Ag", "Ag", "Ag", "K", "K", "K", "K", "Ag", "Ag", "Ag"], "cell": [[5.524, 0.0, 0.0], [0.0, 5.524, 0.0], [-0.000209, -0.000143, 47.3789]], "positions": [[1.370309, 1.376087, 47.354675], [1.37567, 1.426635, 7.789299], [1.375945, 1.427615, 15.576113], [4.148084, 1.426525, 7.789288], [4.145869, 1.427101, 15.579014], [1.368369, 4.134633, 0.023403], [1.375764, 4.097371, 7.789325], [1.376754, 4.097669, 15.578667], [4.148178, 4.097261, 7.789313], [4.146243, 4.097009, 15.581266], [5.53682, 0.015099, 1.999348], [5.523882, -1.7e-05, 9.76568], [5.527406, 5.528952, 17.550177], [2.747826, 2.745888, 1.95721], [2.761944, 2.761967, 9.707603], [2.756002, 2.758806, 17.494075], [1.336509, 1.391097, 3.924949], [1.335205, 1.386142, 11.683975], [1.327095, 1.389608, 19.487112], [4.185935, 1.390261, 3.915023], [4.1885, 1.386121, 11.683985], [4.202159, 1.39633, 19.470618], [1.336838, 4.133006, 3.913511], [1.335272, 4.137722, 11.683933], [1.320348, 4.123283, 19.470626], [4.186059, 4.133248, 3.903664], [4.188567, 4.137701, 11.683943], [4.193438, 4.130411, 19.453598], [5.521383, 5.519719, 5.817447], [5.52389, 5.52386, 13.602238], [2.764108, 2.763794, 5.889647], [2.761828, 2.761876, 13.660315], [2.795964, 2.784489, 21.452134], [-0.01841, 0.001676, -0.067848], [5.523924, 5.523948, 7.789306], [5.52401, 5.524979, 15.582095], [2.761924, 2.761948, 7.789306], [2.761228, 2.762528, 15.573513], [5.523511, 5.526384, 3.894302], [5.523886, 5.523922, 11.683959], [5.522925, 5.523632, 19.474866], [2.758531, 2.761184, 3.932984], [2.761886, 2.761922, 11.683959], [2.766671, 2.767218, 19.44743], [2.758696, 0.001781, 1.981355], [2.761906, -3e-06, 9.736636], [2.760877, 5.526039, 17.546616], [-0.00222, 2.763402, 1.992064], [-3e-06, 2.762077, 9.736598], [5.525129, 2.761675, 17.512033], [2.76215, 5.523911, 5.854529], [2.761866, 5.523847, 13.631282], [5.523122, 2.762753, 5.857551], [5.523774, 2.761767, 13.63132], [5.523046, 2.765356, 21.271517], [1.218224, 1.541472, 23.322035], [1.259321, 1.502329, 31.228143], [1.258756, 1.502441, 39.216369], [4.009712, 1.242837, 23.385079], [4.017913, 1.255978, 31.404663], [4.014012, 1.254134, 39.38547], [4.169739, 1.378494, 0.025872], [1.513411, 4.273919, 23.382217], [1.505669, 4.267736, 31.404449], [1.506732, 4.265474, 39.385374], [4.313194, 3.973554, 23.469306], [4.264261, 4.021385, 31.58097], [4.264626, 4.015229, 39.558006], [4.167384, 4.1354, 0.071305], [0.057839, 0.087036, 25.403022], [0.088532, 0.142836, 33.401349], [0.07673, 0.127703, 41.381992], [2.669062, 2.703885, 25.416139], [2.618653, 2.673173, 33.401349], [2.626791, 2.679897, 41.370507], [1.260779, 1.499712, 27.54836], [1.259321, 1.502329, 35.574556], [1.241455, 1.519502, 43.510015], [4.019139, 1.249645, 27.407005], [4.017913, 1.255978, 35.398035], [4.001005, 1.246592, 43.374593], [1.510866, 4.266699, 27.409488], [1.505669, 4.267736, 35.398249], [1.511411, 4.277589, 43.377756], [4.271242, 4.014428, 27.266154], [4.264261, 4.021385, 35.221729], [4.267717, 4.013527, 43.237966], [5.500667, 5.49163, 21.419389], [5.443633, 5.391245, 29.405355], [5.43505, 5.380878, 37.394935], [5.473034, 5.444295, 45.379752], [2.895617, 2.84164, 29.408022], [2.904929, 2.850541, 37.394935], [2.847548, 2.81004, 45.343723], [5.532673, 5.527024, 23.396135], [5.523791, 5.523857, 31.404556], [5.521822, 5.523509, 39.407871], [2.763998, 2.756443, 23.407503], [2.761791, 2.761857, 31.404556], [2.76145, 2.762802, 39.363676], [2.757547, 2.770032, -0.102004], [5.523715, 5.519662, 27.407065], [5.523791, 5.523857, 35.398142], [5.524503, 5.527677, 43.413894], [2.766598, 2.762313, 27.410473], [2.761791, 2.761857, 35.398142], [2.756522, 2.758796, 43.322921], [2.781474, 5.503679, 25.404948], [2.78311, 5.50247, 33.401349], [2.780149, 5.502003, 41.379243], [0.01972, 2.747792, 25.43187], [0.014791, 2.746878, 33.401349], [0.004341, 2.744749, 41.392725], [2.757601, 0.005117, 21.321979], [2.741903, 0.020035, 29.406574], [2.740472, 0.021244, 37.394935], [2.74655, 0.011472, 45.399436], [5.512806, 2.774539, 29.407927], [5.508791, 2.776836, 37.394935], [5.522432, 2.774665, 45.437357]]}}, "run_times": ["r²SCAN relaxation of a strained layer in the DFT code, 4 runs (20 atoms): 32 to 50 s each on 16 vCPUs (AMD EPYC, Intel Xeon).", "r²SCAN bands and permittivity of a strained layer in the DFT code (20 atoms): 300 s on 16 vCPUs (AMD EPYC).", "r²SCAN, HSE06, dielectric-dependent hybrid and spin–orbit levels of a strained layer in the DFT code, 2 runs (20 atoms): 95 to 149 s each on 16 vCPUs (AMD EPYC).", "r²SCAN bands and permittivity of a strained layer in the DFT code (20 atoms): 114 s on 16 vCPUs (AMD EPYC).", "r²SCAN relaxation of the superlattice (120 atoms): 250 s on 16 vCPUs (Intel Xeon)."]}